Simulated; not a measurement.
{"formula": "ScAsS3", "space_group": "Pnma", "property": "lattice thermal conductivity", "of": {"temperature_K": 300}, "method": {"name": "the phonons' Boltzmann equation with three-phonon, four-phonon and isotope scattering, and wave-like tunnelling between branches, on forces from r²SCAN+rVV10", "program": "The DFT code, phono3py 4.13 and FourPhonon 1.3, with our own scripts for the force constants", "known_error": "In our test of r²SCAN+rVV10 near 300 K on 14 crystals of layers or chains, and none of molecules, it was typically a factor of 1.4 from the measured value, and mostly too high."}, "notes": ["The crystal is taken as perfectly ordered, and any mixing of its elements on one kind of site, as in a solid solution, would usually lower the conductivity, and greatly if their masses differ widely.", "The conductivity is a mean over directions, for the perfect lattice as it is at 0 K, whether or not that survives to this temperature.", "The force constants were fitted to the forces in 70 randomly displaced supercells, with Born charges found by perturbation theory with r²SCAN.", "Across weak bonds the value is the least sure: in three layered crystals, other random supercells moved it by 11 to 24%, and the ratio of the best direction to the worst by up to 37%.", "The strongest bonds set the cubic forces' share, which says little of a loosely held atom.", "The carriers' medians are weighted by the heat that each mode carries, and that of the free path needn't be the product of the other two. These medians follow whichever modes still carry the heat, so more scattering can raise them.", "The carriers' speed along a direction is only its part that way, and the figures that name no direction are of the mean.", "Branches are counted from the lowest at each wavevector.", "The phonons' mesh has 375 wavevectors, and a listed mode's share of the heat is that of all its equivalent wavevectors together. The modes nearest Γ also stand for the longer waves that the mesh misses, so their shares, and those of the lowest frequencies, depend on the mesh.", "Tunnelling between branches is in the conductivity, and is left out of the shares of the heat and of the medians.", "The grains' walls are taken to scatter every phonon. The values by axis within one grain have the bulk crystal's tunnelling.", "An element's sites are numbered in the order in which the structure lists them.", "Wavevectors q are in the reciprocal axes of the conventional cell."], "caution": "The crystal's structure or ground state is in some doubt; see the notes after the results.", "structure": {"cell": {"a": 9.532, "b": 3.614, "c": 12.889}, "sites": [["Sc", "4c", 0.1503, 0.25, 0.0364], ["As", "4c", 0.0607, 0.25, 0.639], ["S", "4c", 0.1624, 0.25, 0.478], ["S", "4c", 0.304, 0.25, 0.2062], ["S", "4c", 0.4926, 0.25, 0.6183]], "relaxed_in": "r²SCAN+rVV10", "starting_structure": "a calculated one from the Alexandria database"}, "values": {"conductivity_W_per_m_K": 3.8, "conductivity_by_axis_W_per_m_K": {"a": 1.8, "b": 8.7, "c": 1.1}, "isotopically_pure_conductivity_W_per_m_K": 3.9, "conductivity_in_100_nm_grains_W_per_m_K": 2.9, "conductivity_by_axis_within_one_100_nm_grain_W_per_m_K": {"a": 1.2, "b": 6.9, "c": 0.61}, "frequency_below_which_heat_is_carried_in_100_nm_grains_cm-1": {"50%": 79, "90%": 165}, "percent_of_heat_by_the_lowest_three_branches_in_100_nm_grains": 28, "lattice_thermal_diffusivity_mm2_per_s": 2.3, "isochoric_heat_capacity_MJ_per_m3_K": 1.68, "heat_carriers": {"median_free_path_nm": 16, "median_speed_km_per_s": 2.2, "median_lifetime_ps": 6.8, "percent_of_heat_capacity_that_carries_half_the_heat": 2.7}, "heat_carriers_along_the_best_direction": {"median_speed_km_per_s": 2.0, "median_lifetime_ps": 5.8, "percent_of_heat_capacity_that_carries_half_the_heat": 3.5}, "heat_carriers_along_the_worst_direction": {"median_speed_km_per_s": 1.7, "median_lifetime_ps": 40, "percent_of_heat_capacity_that_carries_half_the_heat": 0.07}, "frequency_below_which_heat_is_carried_cm-1": {"50%": 61, "90%": 154}, "percent_of_heat_by_frequency_cm-1": {"0 to 20": 8, "20 to 40": 25, "40 to 60": 16, "60 to 80": 11, "80 to 100": 11, "100 to 120": 11, "120 to 140": 6, "140 to 160": 4, "160 to 180": 3, "180 to 200": 1, "over 200": 5}, "percent_of_heat_by_branch": {"1": 15, "2": 14, "3": 10, "4": 4, "5": 9, "6": 5, "7 to 60": 42}, "modes_that_carry_the_most_heat": [{"branch": 3, "at": "q = (0, 1/15, 0)", "equivalent_wavevectors": 2, "frequency_cm-1": 35, "speed_km_per_s": 5.5, "lifetime_ps": 35, "percent_of_heat": 2.8}, {"branch": 5, "at": "q = (1/5, 1/15, 1/5)", "equivalent_wavevectors": 8, "frequency_cm-1": 49, "speed_km_per_s": 4.4, "lifetime_ps": 14, "percent_of_heat": 2.3}, {"branch": 2, "at": "q = (0, 0, 1/5)", "equivalent_wavevectors": 2, "frequency_cm-1": 12, "speed_km_per_s": 2.3, "lifetime_ps": 170, "percent_of_heat": 1.9}, {"branch": 5, "at": "q = (1/5, 1/15, 0)", "equivalent_wavevectors": 4, "frequency_cm-1": 48, "speed_km_per_s": 4.7, "lifetime_ps": 15, "percent_of_heat": 1.6}, {"branch": 2, "at": "q = (1/5, 0, 1/5)", "equivalent_wavevectors": 4, "frequency_cm-1": 26, "speed_km_per_s": 3.0, "lifetime_ps": 36, "percent_of_heat": 1.6}, {"branch": 1, "at": "q = (0, 1/15, 0)", "equivalent_wavevectors": 2, "frequency_cm-1": 14, "speed_km_per_s": 2.4, "lifetime_ps": 95, "percent_of_heat": 1.5}, {"branch": 1, "at": "q = (1/5, 1/15, 1/5)", "equivalent_wavevectors": 8, "frequency_cm-1": 22, "speed_km_per_s": 2.2, "lifetime_ps": 34, "percent_of_heat": 1.5}, {"branch": 2, "at": "q = (0, 1/15, 1/5)", "equivalent_wavevectors": 4, "frequency_cm-1": 23, "speed_km_per_s": 3.0, "lifetime_ps": 35, "percent_of_heat": 1.4}], "heat_capacity_weighted_anharmonic_linewidth_percent_of_frequency": 1.8, "cubic_forces_at_classical_thermal_displacements_percent_of_harmonic": 18, "four_phonon_percent_of_heat_carrying_phonons_scattering": 7, "tunnelling_percent_of_conductivity": 4}, "ground_state": {"method": "r²SCAN+rVV10", "program": "dft", "energy_above_hull_meV_per_atom": 48, "magnetic_order": "none"}, "notes_on_the_results": {"notes": ["The conductivity would be 9% higher without four-phonon scattering, and 8% lower in the relaxation-time approximation.", "Our own correction for the longest sound waves, which phono3py's mesh samples poorly, gives 10% of the conductivity.", "Tunnelling isn't calculated again for the mean values without four-phonon scattering, with one isotope of each element and in grains, but is held at 0.17 W/(m K).", "By the fitted force constants, the lowest optical mode at Γ is 35 cm⁻¹, moving the atoms mostly along a, with 42% of its kinetic energy on S (21% on S2 and 13% on S3), 40% on As and 18% on Sc; and the lowest mode of the waves that double the cell, at q = (0, 0, 1/2), is 25 cm⁻¹, moving the atoms mostly along a, with 43% of its kinetic energy on S (18% on S2 and 13% on S3), 37% on As and 19% on Sc. Under 40 cm⁻¹ the fit can be off by tens of cm⁻¹, and can hide a weak instability.", "A separate calculation of its harmonic spectrum, by frozen waves, found no imaginary mode at its own wavevectors.", "The remaining notes are on the crystal's structure and ground state.", "At its size, the gap in r²SCAN+rVV10 is typically 20 to 40% too narrow, by our tests, and can be under half the real one."]}, "run_times": {"this_property": ["Drawing of randomly displaced supercells: 1 s on 4 vCPUs (AMD EPYC).", "r²SCAN+rVV10 single point, 74 runs: from 15 s (60 atoms, 2×2×2 k-mesh) to 74 s (100 atoms, 2×2×2 k-mesh) on 16 vCPUs, summing to 34 min.", "r²SCAN DFPT permittivity and Born charges with their ground state (20 atoms, 60 k-points, further k-points of its own for the field's response): 1.7 min on 16 vCPUs (AMD EPYC).", "phono3py and FourPhonon, phonon Boltzmann transport with three-phonon scattering and randomly sampled four-phonon processes, after a fit of force constants to given forces (20 atoms, 375 three-phonon q-points): 3.4 min on 16 vCPUs (Intel Xeon).", "Together these used 10 vCPU-hours."]}}